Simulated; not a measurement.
{"formula": "Ni6SnSi", "space_group": "P4/mmm", "property": "Bader charges", "method": {"name": "r²SCAN, with Bader's analysis of the density", "program": "our DFT code", "known_error": "In our tests on over 100 crystals, our DFT code's and VASP's mean charges of an element differed by 0.01 e in the median, and by about 0.3 e at most, in perchlorates, where our DFT code's match a calculation with all the electrons."}, "notes": ["Sites are numbered by element in the order of the structure's list, and are given only where an element's atoms differ by 0.05 e or more.", "A Bader charge is not an oxidation state: in a salt it's usually smaller, and in an alloy it also counts how the atoms share the space.", "Our own script averages the atoms' charges, and gives any maximum of the density on a bond between two like atoms of a non-metal or metalloid to those atoms.", "Electrons between the atoms, as in an electride, count as an atom's unless the density has a maximum there.", "The values leave out spin–orbit coupling."], "caution": "The crystal's structure or ground state is in some doubt; see the notes after the results.", "structure": {"cell": {"a": 3.595, "c": 7.105}, "sites": [["Ni", "1a", 0, 0, 0], ["Ni", "1b", 0, 0, 0.5], ["Ni", "4i", 0, 0.5, 0.2704], ["Sn", "1c", 0.5, 0.5, 0], ["Si", "1d", 0.5, 0.5, 0.5]], "relaxed_in": "r²SCAN", "starting_structure": "a calculated one, made by putting other elements into a structure from the Materials Project or the Crystallography Open Database and relaxing it with the learned potential PET-OMat"}, "values": {"mean_charges_e": {"Ni": -0.17, "Sn": 0.59, "Si": 0.45}, "charges_of_unlike_sites_e": {"Ni1": -0.23, "Ni2": -0.08, "Ni3": -0.18}, "mean_basin_volumes_Å3": {"Ni": 11.1, "Sn": 14.5, "Si": 10.9}}, "ground_state": {"method": "r²SCAN", "program": "our DFT code", "energy_above_hull_meV_per_atom": 15, "magnetic_order": "ferromagnetic", "kind_of_order_is_decided_in_this_method": false}, "notes_on_the_results": {"notes": ["The remaining notes are on the crystal's structure and ground state.", "The magnetic order is undecided, since the lowest states are too close to rank with confidence. DFT often gives a metal weak moments that the real one lacks, so this one's may not be real."]}, "run_times": {"this_property": ["Our DFT code, r²SCAN single point with Bader charges (8 atoms, 968 k-points, spin-polarised): 1.8 min on 4 vCPUs (AMD EPYC)."]}}